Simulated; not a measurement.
{"formula": "LaNi5", "space_group": "P6/mmm", "property": "relaxed structure and ground state", "method": {"name": "vdW-DF3-opt2", "program": "VASP 6.6.1", "in_general": "The crystal is relaxed with density functional theory in VASP, a plane-wave PAW code, using vdW-DF3-opt2, a nonlocal van der Waals functional, with spin. DFT starts from a learned potential's guess (PET-MAD or PET-OMat) where that lies near the starting structure, and from the starting structure too where the guess goes far. A few collinear magnetic orders are tried wherever a moment survives, and the relaxation keeps the starting symmetry unless such an order lowers it. All this is at 0 K, for perfectly ordered crystals, without zero-point energy, spin–orbit coupling or a Hubbard U. VASP gives the energies, forces and stresses, and our own optimiser moves the atoms and the cell, with the stress corrected for the finite cutoff.", "caveats": ["This functional's exchange is a GGA's, which makes a magnetic insulator's gap far too narrow, or closes it. In our test rev-vdW-DF2 gave NiCl₂ 1.0 eV, where HSE06 gave 4.2."]}, "notes": ["This functional's exchange is a GGA's, which makes a magnetic insulator's gap far too narrow, or closes it. In our test rev-vdW-DF2 gave NiCl₂ 1.0 eV, where HSE06 gave 4.2."], "structure": {"cell": {"a": 4.96, "c": 3.95}, "sites": [["La", "1a", 0, 0, 0], ["Ni", "2c", "1/3", "2/3", 0], ["Ni", "3g", 0.5, 0, 0.5]], "relaxed_in": "vdW-DF3-opt2", "starting_structure": "a measured one from the Crystallography Open Database", "before_relaxation": {"space_group": "P6/mmm", "cell": {"a": 5.013, "c": 3.987}, "sites": [["La", "1a", 0, 0, 0], ["Ni", "2c", "1/3", "2/3", 0], ["Ni", "3g", 0.5, 0, 0.5]]}}, "values": {"volume_Å3_per_atom": 14.03, "density_g_per_cm3": 8.53, "formation_energy_eV_per_atom": -0.301, "band_gap_eV": 0.0, "magnetic_order": "ferromagnetic", "net_spin_moment_μB_per_formula_unit": 1.34, "largest_atomic_spin_moment_μB": 0.34}, "measured": ["Measured at an unlisted temperature: a = 5.013 Å and c = 3.987 Å (Kisi et al., Journal of Alloys and Compounds, 1992; COD 1000025). The relaxed volume is 3.0% smaller."], "notes_on_the_results": {"notes": ["Relaxed LaNi₅: space group P6/mmm, 6 atoms in the primitive cell, 14.03 Å³ per atom, 8.53 g/cm³", "Neighbours: La has 18 Ni (6 at 2.86 and 12 at 3.17 Å) and 2 La at 3.95 Å. Ni1 has 9 Ni (6 at 2.44 and 3 at 2.86 Å) and 3 La at 2.86 Å. Ni2 has 8 Ni (4 at 2.44 and 4 at 2.48 Å) and 4 La at 3.17 Å [icosahedron].", "Formation energy: −0.301 eV per atom, from double hcp La (space group P6_3/mmc) and ferromagnetic fcc Ni (space group Fm-3m).", "Magnetism: ferromagnetic, with a net moment of 1.34 μB per formula unit (μ₀M = 0.185 T). The moments within atomic spheres, whose radii are about 0.4 of each atom's shortest bond and so grow with it, are La −0.04, Ni1 0.26, Ni2 0.34 μB. DFT often gives a metal weak moments that the real one lacks, so these may not be real.", "This is the lowest state found from ten collinear starts. On the structure relaxed from parallel spins, rougher runs with fewer k-points give the states these energies in meV per Ni: parallel, 0; no moments, +4.7. With each relaxed and with the full k-points, the best other state lies 5.0 meV per Ni higher.", "Band gap (vdW-DF3-opt2): none, so it is a metal. The density of states at the Fermi level, averaged over about 0.1 eV, is 0.89 per eV per atom. Its spin polarisation is 32%, in favour of the minority spin."]}, "run_times": {"this_calculation": ["VASP, vdW-DF3-opt2 single point, 13 runs: from 86 s (6 atoms, 392 k-points, light settings) to 64 min (12 atoms, 196 k-points, spin-polarised, light settings) on 16 vCPUs, summing to 2.9 h.", "The learned potential PET-OMat, finite-difference Hessian to precondition DFT's relaxation, 2 runs (6 atoms): 9 to 15 s each on 4 vCPUs (AMD EPYC).", "VASP, vdW-DF3-opt2 relaxation, 2 runs (6 atoms): 5.6 min (288 k-points, spin-polarised, 3 steps) and 10 min (640 k-points, 5 steps) on 16 vCPUs.", "VASP, vdW-DF3-opt2 single point with band energies (6 atoms, 640 k-points, bands at 136 k-points, spin-polarised): 6.0 min on 16 vCPUs (AMD EPYC).", "Together these used 53 vCPU-hours."]}}